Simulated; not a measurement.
{"series": "Core levels of the products of the adsorption of the disubstituted silanes, SiH2X2, on bare Pd(111)", "what_changes": "the group X", "about": "These values are gathered from the members' own records, and the series may have further members that aren't given here. A pair of members is compared in the methods that have both. The methods disagree on it if two put it in opposite orders, each by more than any stated margin, and it's otherwise too close to tell if one is within that margin. Signs are counted likewise. A percentage is null where the mean size is within the margin. Agreement between methods doesn't show that they're right.", "quantities": [{"quantity": "Si 2p3/2 binding energy from the Fermi level, in eV", "methods_and_checks": ["Plane-wave PAW DFT in VASP 6.6.1, as the difference of total energies with and without a core hole, corrected on a surface for the hole's periodic images. Each functional takes the same structure, which r²SCAN+rVV10 in our DFT code relaxed, mostly from a learned potential's proposal. Each element's binding energies are tied to one measured line, so the functionals' agreement on their size shows little, and it's their changes between members that test them. The runs have a frozen core, and on our test molecules r²SCAN's 2p shifts of Al, Si, P and S were on average 6 to 7% larger than all-electron PySCF's, by up to 0.6 eV, and some metals' were off by as large a share or more. A small shift whose initial- and final-state parts nearly cancel can be off by a larger one. A member with unlike atoms of an element gives the sort that its note names. Unless the quantity names an element, that atom can be of another element from one member to the next, as the one that binds comes first. Outside metals each face has its own zero, its vacuum level, so a change of binding energy between faces includes that of their potentials, and spectra wouldn't show it as it stands. Members can differ in their site and coverage, and their own records have the known errors."], "members": [{"member": "SiH2Cl2", "note": "2p3/2 of Si in Cl2Si, bonded to 2 Cl, and to 3 Pd of the surface; its sort is unchecked against measurements", "r²SCAN": 100.6, "RPBE": 100.59, "PBEsol": 100.63}, {"member": "SiH2I2", "note": "2p3/2 of Si in SiH, bonded to H, and to 3 Pd of the surface; its sort is unchecked against measurements", "r²SCAN": 99.42, "RPBE": 99.49, "PBEsol": 99.58}], "agreement": {"margin": 0.1, "all methods": {"on_each_member's_sign": {"agree": 2, "disagree": 0}, "on_each_pair's_order": {"agree": 1, "disagree": 0}}, "RPBE against r²SCAN": {"on_each_member's_sign": {"agree": 2, "disagree": 0}, "on_each_pair's_order": {"agree": 1, "disagree": 0}, "mean_difference": 0.03, "mean_absolute_difference_as_percent_of_the_mean_size": 0.0, "mean_absolute_difference_in_changes_between_members_as_percent_of_their_mean_size": 6.8}, "PBEsol against r²SCAN": {"on_each_member's_sign": {"agree": 2, "disagree": 0}, "on_each_pair's_order": {"agree": 1, "disagree": 0}, "mean_difference": 0.095, "mean_absolute_difference_as_percent_of_the_mean_size": 0.1, "mean_absolute_difference_in_changes_between_members_as_percent_of_their_mean_size": 11.0}}}, {"quantity": "shift of the named atom's line from the free molecule's, in eV", "methods_and_checks": ["Plane-wave PAW DFT in VASP 6.6.1, as the difference of total energies with and without a core hole, corrected on a surface for the hole's periodic images. Each functional takes the same structure, which r²SCAN+rVV10 in our DFT code relaxed, mostly from a learned potential's proposal. Each element's binding energies are tied to one measured line, so the functionals' agreement on their size shows little, and it's their changes between members that test them. The runs have a frozen core, and on our test molecules r²SCAN's 2p shifts of Al, Si, P and S were on average 6 to 7% larger than all-electron PySCF's, by up to 0.6 eV, and some metals' were off by as large a share or more. A small shift whose initial- and final-state parts nearly cancel can be off by a larger one. A member with unlike atoms of an element gives the sort that its note names. Unless the quantity names an element, that atom can be of another element from one member to the next, as the one that binds comes first. Outside metals each face has its own zero, its vacuum level, so a change of binding energy between faces includes that of their potentials, and spectra wouldn't show it as it stands. Members can differ in their site and coverage, and their own records have the known errors."], "members": [{"member": "SiH2Cl2", "note": "2p3/2 of Si in Cl2Si, bonded to 2 Cl, and to 3 Pd of the surface; counted from free SiH2Cl2's Si bonded to 2 H and 2 Cl; its sort is unchecked against measurements", "r²SCAN": -2.97, "RPBE": -3.03, "PBEsol": -2.7}, {"member": "SiH2I2", "note": "2p3/2 of Si in SiH, bonded to H, and to 3 Pd of the surface; counted from free SiH2I2's Si bonded to 2 H and 2 I; its sort is unchecked against measurements", "r²SCAN": -3.32, "RPBE": -3.27, "PBEsol": -2.99}], "agreement": {"margin": 0.1, "all methods": {"on_each_member's_sign": {"agree": 2, "disagree": 0}, "on_each_pair's_order": {"agree": 1, "disagree": 0}}, "RPBE against r²SCAN": {"on_each_member's_sign": {"agree": 2, "disagree": 0}, "on_each_pair's_order": {"agree": 1, "disagree": 0}, "mean_difference": -0.005, "mean_absolute_difference_as_percent_of_the_mean_size": 1.7, "mean_absolute_difference_in_changes_between_members_as_percent_of_their_mean_size": 31.4}, "PBEsol against r²SCAN": {"on_each_member's_sign": {"agree": 2, "disagree": 0}, "on_each_pair's_order": {"agree": 1, "disagree": 0}, "mean_difference": 0.3, "mean_absolute_difference_as_percent_of_the_mean_size": 9.5, "mean_absolute_difference_in_changes_between_members_as_percent_of_their_mean_size": 17.1}}}, {"quantity": "shift from the substrate's own line, of a surface atom that the species has changed, in eV", "methods_and_checks": ["Plane-wave PAW DFT in VASP 6.6.1, as the difference of total energies with and without a core hole, corrected on a surface for the hole's periodic images. Each functional takes the same structure, which r²SCAN+rVV10 in our DFT code relaxed, mostly from a learned potential's proposal. Each element's binding energies are tied to one measured line, so the functionals' agreement on their size shows little, and it's their changes between members that test them. The runs have a frozen core, and on our test molecules r²SCAN's 2p shifts of Al, Si, P and S were on average 6 to 7% larger than all-electron PySCF's, by up to 0.6 eV, and some metals' were off by as large a share or more. A small shift whose initial- and final-state parts nearly cancel can be off by a larger one. A member with unlike atoms of an element gives the sort that its note names. Unless the quantity names an element, that atom can be of another element from one member to the next, as the one that binds comes first. Outside metals each face has its own zero, its vacuum level, so a change of binding energy between faces includes that of their potentials, and spectra wouldn't show it as it stands. Members can differ in their site and coverage, and their own records have the known errors."], "members": [{"member": "SiH2Cl2", "note": "3d5/2 of surface Pd bonded to 9 Pd, and to Si of the species; the mean of 1 at 0.02 and 1 at 0.81 in r²SCAN; its sort is unchecked against measurements", "r²SCAN": 0.42, "RPBE": 0.35, "PBEsol": 0.32}, {"member": "SiH2I2", "note": "3d5/2 of surface Pd bonded to 9 Pd, and to Si of the species; its sort is unchecked against measurements", "r²SCAN": 0.76, "RPBE": 0.67, "PBEsol": 0.62}], "agreement": {"margin": 0.1, "all methods": {"on_each_member's_sign": {"agree": 2, "disagree": 0}, "on_each_pair's_order": {"agree": 1, "disagree": 0}}, "RPBE against r²SCAN": {"on_each_member's_sign": {"agree": 2, "disagree": 0}, "on_each_pair's_order": {"agree": 1, "disagree": 0}, "mean_difference": -0.08, "mean_absolute_difference_as_percent_of_the_mean_size": 13.6, "mean_absolute_difference_in_changes_between_members_as_percent_of_their_mean_size": 5.9}, "PBEsol against r²SCAN": {"on_each_member's_sign": {"agree": 2, "disagree": 0}, "on_each_pair's_order": {"agree": 1, "disagree": 0}, "mean_difference": -0.12, "mean_absolute_difference_as_percent_of_the_mean_size": 20.3, "mean_absolute_difference_in_changes_between_members_as_percent_of_their_mean_size": 11.8}}}]}